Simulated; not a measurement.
{"formula": "Tl3PbBr5", "space_group": "P2_12_12_1", "property": "spin–orbit splittings at the band edges", "method": {"name": "r²SCAN with spin–orbit coupling", "program": "dft", "known_error": "In our tests on 11 semiconductors with no atom heavier than tellurium, r²SCAN's split-off energies were typically 5% under the measured ones (in Carrier and Wei, arXiv:cond-mat/0403409), while its gaps are usually too narrow, and its spin splittings have had only one test against measurement (Sakano et al., arXiv:1205.3005)."}, "notes": ["The bands, and so the gap, were made self-consistent with spin–orbit coupling, with no atom moved.", "Coordinates of k are in the reciprocal axes of the conventional cell.", "The remaining notes are on the crystal's structure and ground state.", "Without spin–orbit coupling, the gap in r²SCAN+rVV10 of a halide of Tl or Pb is typically about 10% too narrow.", "With spin–orbit coupling a gap in r²SCAN+rVV10 is usually too narrow, so it needn't be nearer the real one than the gap without."], "caution": "The crystal's structure or ground state is in some doubt; see the notes after the results.", "structure": {"cell": {"a": 8.441, "b": 9.02, "c": 15.251}, "sites": [["Tl", "4a", 0.0618, 0.0926, 0.2878], ["Tl", "4a", 0.0811, 0.1694, 0.9782], ["Tl", "4a", 0.2204, 0.705, 0.054], ["Pb", "4a", 0.0723, 0.5394, 0.7948], ["Br", "4a", 0.0821, 0.9985, 0.521], ["Br", "4a", 0.0816, 0.8518, 0.8665], ["Br", "4a", 0.1031, 0.4445, 0.3897], ["Br", "4a", 0.2287, 0.2107, 0.7756], ["Br", "4a", 0.2381, 0.3416, 0.1505]], "relaxed_in": "r²SCAN+rVV10", "starting_structure": "a measured one from the Crystallography Open Database"}, "values": {"r²SCAN_gap_without_the_coupling_eV": 3.32, "r²SCAN_gap_with_the_coupling_eV": 2.74, "valence_top_at": "near k = (0.29, 0.33, 0)", "conduction_bottom_at": "near k = (0.35, 0.38, 0.02)", "valence_spin_splitting_meV": 25}, "ground_state": {"method": "r²SCAN+rVV10", "program": "dft", "energy_above_hull_meV_per_atom": 0, "magnetic_order": "none"}, "notes_on_the_results": {"notes": ["Without the coupling, neither edge is a threefold level that lies clear of the other bands, so no split-off energy is given.", "Spins at the valence edge: the band's two branches lie 25 meV apart. The edge lies 0.194 Å⁻¹ from the zone-boundary point k = (0.5, 0.5, 0), where time reversal makes them meet, and 29 meV higher than the band there. That is more than the splitting, so the edge has been moved by something else, and no linear coefficient describes it.", "Spins at the conduction edge: none of the next 3 levels has a spin opposed to the edge's, so no splitting is given. The edge lies 0.139 Å⁻¹ from the zone-boundary point k = (0.5, 0.5, 0), where time reversal makes them meet, and 96 meV lower than the band there. At that point the level is fourfold, or nearly, so no one linear coefficient describes it. In the directions that were tried, a step of 0.004 Å⁻¹ parts the two levels nearest the gap as an α of up to 0.50 eV Å would, which doesn't count.", "The remaining notes are on the crystal's structure and ground state.", "The ground state's band edges weren't searched for again with spin–orbit coupling, so its gap with that may be too wide."]}, "run_times": {"this_property": ["r²SCAN single point (36 atoms, 8 k-points): 25 s on 4 vCPUs (AMD EPYC).", "r²SCAN single point (36 atoms, 36 k-points): 18 s on 16 vCPUs (AMD EPYC).", "r²SCAN single point with band energies, 4 runs (36 atoms, 8 k-points): from 20 s (bands at 10 k-points) to 82 s (bands at 42 k-points) on 16 vCPUs (AMD EPYC), summing to 3.4 min.", "r²SCAN+SOC single point with band energies (36 atoms, 8 k-points, with a search for the band edges over many further k-points): 7.1 min on 16 vCPUs (AMD EPYC).", "Together these used 2.9 vCPU-hours."]}}